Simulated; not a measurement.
{"series": "O K edges: added H atoms in amorphous Ga–Zn oxide (Ga:Zn = 1:1)", "what_changes": "the site", "about": "These values are gathered from the members' own records, and the series may have further members that aren't given here. A pair of members is compared in the methods that have both. The methods disagree on it if two put it in opposite orders, each by more than any stated margin, and it's otherwise too close to tell if one is within that margin. Signs are counted likewise. A percentage is null where the mean size is within the margin. Agreement between methods doesn't show that they're right.", "quantities": [{"quantity": "the edge of a hydroxyl's O at charge +1, in eV", "methods_and_checks": ["Plane-wave PAW DFT in VASP 6.6.1, with the potentials In_d, Ga_d_GW, Zn, O and H, at 450 eV, in a periodic amorphous cell of about 72 metal atoms, made self-consistent at the one k-point (¼, ¼, ¼). Each run begins with a rough one in PBEsol, which in a charged cell gives a BRMIX warning, as it starts from neutral atoms. Every run is a single point at a structure that r²SCAN relaxed in our DFT code, in a cell that a learned potential had quenched. A defect's structure is a minimum from a search about one site. It needn't be the lowest there, nor its charge the stable one. The cell has one defect for about 100 O, and a uniform background cancels any charge. Its O are matched to the perfect film's by the least movement, which also names any vacant site, and a distance from the defect is from the nearest of that site and its H. The O K edge is the absorption of X-rays by one O's 1s electron, in the dipole approximation, as the mean of three polarisations. The cell is made self-consistent, without spin, with a whole 1s electron or half of one taken from that O and from the cell, in the meta-GGA r²SCAN or LAK. With that density held, the empty levels are found at four special k-points. A line's energy is its level, plus the cost in total energy of the whole hole in the same functional, plus one constant for each method, which puts crystalline ZnO's highest peak at 537.6 eV, the median of seven published spectra, which span 1.1 eV. Lines are Gaussians, 1 eV wide at half height, and there are no vibrations or excitations of a second electron. Everything is for 528 to 548 eV. The edge is where the cross-section first reaches 0.25 Mb, the mean energy is weighted by it, and a peak is a maximum that stands out by 3% of the highest. An initial-state shift is the depth of r²SCAN's 1s level with no hole, less the mean in the perfect cell. For that, the levels of the half of the atoms that lie furthest from the defect are aligned with the perfect cell's. The O is the hydroxyl's, or at a vacancy the one within 4 Å whose level the vacancy changes most, up or down. It's compared with the O at the same site of the perfect film. A film's spectrum would be the mean over all its O. The initial-state shifts aren't corrected for the charged defect's periodic images or background. In, Ga and Zn count as bonded to O within 2.65, 2.35 and 2.5 Å, and to H within 2.45, 2.2 and 2.25, and H to O within 1.3. At three sites in r²SCAN with a whole hole, a 3×3×3 mesh in place of the four k-points changed the cross-section by 1% on average, and moved the edge and peaks by at most 0.1 eV, though a faint peak can come or go. No larger cell was tried, and no second code has repeated a spectrum. Six measured peaks of crystalline β-Ga₂O₃, In₂O₃ and Mg(OH)₂ were compared with our nearest ones. On the scale that we had fixed beforehand, from the highest peaks of ZnO and MgO, r²SCAN's with a whole hole were 1.0 eV off on average, or 30% of the peaks' spacing, which misses our bar of 15%. That matched different peaks of MgO, so after seeing the spectra we set the scale here on ZnO alone. On it the miss is 0.5 eV (15%) with a whole hole in either functional, which is no fresh test. Half a hole does as well on the oxides, but gives no separate first peak in the hydroxide. The heights weren't checked, and we found no measured spectrum of a film like these or of a defect."], "members": [{"member": "cell 1, site 110, O 73 (Ga2)", "r²SCAN, whole hole": 534.23, "r²SCAN, half a hole": 534.37, "LAK, whole hole": 534.27}, {"member": "cell 1, site 118, O 116 (GaZn2)", "note": "Its form leaves a lasting rearrangement of the film.", "r²SCAN, whole hole": 533.69, "r²SCAN, half a hole": 533.66, "LAK, whole hole": 533.7}, {"member": "cell 1, site 138, O 117 (Ga2)", "r²SCAN, whole hole": 533.93, "r²SCAN, half a hole": 534.3, "LAK, whole hole": 533.83}, {"member": "cell 1, site 151, O 106 (Zn3)", "r²SCAN, whole hole": 533.82, "r²SCAN, half a hole": 534.21, "LAK, whole hole": 533.59}, {"member": "cell 2, site 102, O 127 (GaZn2)", "r²SCAN, whole hole": 534.02, "r²SCAN, half a hole": 534.09, "LAK, whole hole": 534.11}, {"member": "cell 2, site 115, O 153 (GaZn)", "r²SCAN, whole hole": 533.53, "r²SCAN, half a hole": 533.67, "LAK, whole hole": 533.6}, {"member": "cell 2, site 98, O 98 (GaZn2)", "note": "Its form leaves a lasting rearrangement of the film.", "r²SCAN, whole hole": 533.99, "r²SCAN, half a hole": 534.1, "LAK, whole hole": 534.03}, {"member": "cell 3, site 128, O 124 (GaZn)", "r²SCAN, whole hole": 533.75, "r²SCAN, half a hole": 533.91, "LAK, whole hole": 533.68}, {"member": "cell 3, site 78, O 156 (Zn3)", "r²SCAN, whole hole": 533.92, "r²SCAN, half a hole": 534.12, "LAK, whole hole": 533.85}, {"member": "cell 3, site 80, O 158 (GaZn2)", "note": "Its form lies over another that a wider search found at its site.", "r²SCAN, whole hole": 534.07, "r²SCAN, half a hole": 534.28, "LAK, whole hole": 534.11}, {"member": "cell 3, site 89, O 121 (GaZn)", "r²SCAN, whole hole": 533.83, "r²SCAN, half a hole": 534.12, "LAK, whole hole": 533.91}, {"member": "cell 4, site 106, O 123 (GaZn2)", "note": "Its form leaves a lasting rearrangement of the film.", "r²SCAN, whole hole": 533.78, "r²SCAN, half a hole": 533.8, "LAK, whole hole": 533.81}, {"member": "cell 4, site 148, O 115 (Zn3)", "note": "Its form lies over another that a wider search found at its site.", "r²SCAN, whole hole": 533.64, "r²SCAN, half a hole": 533.73, "LAK, whole hole": 533.68}, {"member": "cell 4, site 148, from a later search, O 115 (Zn3)", "r²SCAN, whole hole": 533.37, "r²SCAN, half a hole": 533.96, "LAK, whole hole": 533.13}, {"member": "cell 4, site 72, O 149 (GaZn)", "note": "Its form leaves a lasting rearrangement of the film.", "r²SCAN, whole hole": 533.83, "r²SCAN, half a hole": 533.9, "LAK, whole hole": 533.81}, {"member": "cell 4, site 82, O 160 (GaZn)", "note": "Its form leaves a lasting rearrangement of the film.", "r²SCAN, whole hole": 534.4, "r²SCAN, half a hole": 534.71, "LAK, whole hole": 534.35}, {"member": "cell 5, site 101, O 121 (GaZn)", "note": "Its form leaves a lasting rearrangement of the film.", "r²SCAN, whole hole": 533.72, "r²SCAN, half a hole": 534.49, "LAK, whole hole": 533.46}, {"member": "cell 5, site 148, O 108 (GaZn2)", "note": "Its form leaves a lasting rearrangement of the film.", "r²SCAN, whole hole": 533.51, "r²SCAN, half a hole": 533.49, "LAK, whole hole": 533.45}, {"member": "cell 5, site 79, O 141 (GaZn2)", "r²SCAN, whole hole": 534.01, "r²SCAN, half a hole": 534.15, "LAK, whole hole": 533.95}, {"member": "cell 5, site 85, O 146 (GaZn2)", "r²SCAN, whole hole": 534.06, "r²SCAN, half a hole": 534.1, "LAK, whole hole": 534.08}, {"member": "cell 6, site 107, O 98 (GaZn)", "r²SCAN, whole hole": 534.15, "r²SCAN, half a hole": 534.4, "LAK, whole hole": 534.11}, {"member": "cell 6, site 135, O 116 (GaZn)", "r²SCAN, whole hole": 533.84, "r²SCAN, half a hole": 534.25, "LAK, whole hole": 533.65}, {"member": "cell 6, site 87, O 110 (Ga2)", "note": "Its form leaves a lasting rearrangement of the film.", "r²SCAN, whole hole": 533.93, "r²SCAN, half a hole": 534.0, "LAK, whole hole": 533.97}, {"member": "cell 6, site 89, O 148 (Ga2)", "note": "Its form leaves a lasting rearrangement of the film.", "r²SCAN, whole hole": 534.5, "r²SCAN, half a hole": 534.73, "LAK, whole hole": 534.49}, {"member": "cell 7, site 116, O 157 (GaZn)", "note": "Its form leaves a lasting rearrangement of the film.", "r²SCAN, whole hole": 533.8, "r²SCAN, half a hole": 534.0, "LAK, whole hole": 533.87}, {"member": "cell 7, site 150, O 88 (GaZn)", "r²SCAN, whole hole": 534.08, "r²SCAN, half a hole": 534.11, "LAK, whole hole": 534.07}, {"member": "cell 7, site 82, O 145 (GaZn)", "note": "Its form leaves a lasting rearrangement of the film.", "r²SCAN, whole hole": 533.92, "r²SCAN, half a hole": 534.07, "LAK, whole hole": 534.02}, {"member": "cell 7, site 87, O 115 (GaZn)", "r²SCAN, whole hole": 533.45, "r²SCAN, half a hole": 534.25, "LAK, whole hole": 533.18}, {"member": "cell 8, site 138, O 133 (Zn3)", "note": "Its form leaves a lasting rearrangement of the film.", "r²SCAN, whole hole": 534.05, "r²SCAN, half a hole": 534.17, "LAK, whole hole": 534.02}, {"member": "cell 8, site 152, O 99 (Ga2)", "r²SCAN, whole hole": 534.39, "r²SCAN, half a hole": 534.55, "LAK, whole hole": 534.42}, {"member": "cell 8, site 161, O 76 (Ga2)", "r²SCAN, whole hole": 533.19, "r²SCAN, half a hole": 533.19, "LAK, whole hole": 533.25}, {"member": "cell 8, site 98, O 98 (GaZn2)", "r²SCAN, whole hole": 534.03, "r²SCAN, half a hole": 534.14, "LAK, whole hole": 534.03}], "agreement": {"margin": 0.1, "all methods": {"on_each_member's_sign": {"agree": 32, "disagree": 0}, "on_each_pair's_order": {"agree": 269, "disagree": 78, "too_close_to_tell": 149}}, "r²SCAN, half a hole against r²SCAN, whole hole": {"on_each_member's_sign": {"agree": 32, "disagree": 0}, "on_each_pair's_order": {"agree": 295, "disagree": 48, "too_close_to_tell": 153}, "mean_difference": 0.206, "mean_absolute_difference_as_percent_of_the_mean_size": 0.0, "mean_absolute_difference_in_changes_between_members_as_percent_of_their_mean_size": 64.0}, "LAK, whole hole against r²SCAN, whole hole": {"on_each_member's_sign": {"agree": 32, "disagree": 0}, "on_each_pair's_order": {"agree": 359, "disagree": 3, "too_close_to_tell": 134}, "mean_difference": -0.0297, "mean_absolute_difference_as_percent_of_the_mean_size": 0.0, "mean_absolute_difference_in_changes_between_members_as_percent_of_their_mean_size": 34.2}}}, {"quantity": "the mean energy of a hydroxyl's O at charge +1, in eV", "methods_and_checks": ["Plane-wave PAW DFT in VASP 6.6.1, with the potentials In_d, Ga_d_GW, Zn, O and H, at 450 eV, in a periodic amorphous cell of about 72 metal atoms, made self-consistent at the one k-point (¼, ¼, ¼). Each run begins with a rough one in PBEsol, which in a charged cell gives a BRMIX warning, as it starts from neutral atoms. Every run is a single point at a structure that r²SCAN relaxed in our DFT code, in a cell that a learned potential had quenched. A defect's structure is a minimum from a search about one site. It needn't be the lowest there, nor its charge the stable one. The cell has one defect for about 100 O, and a uniform background cancels any charge. Its O are matched to the perfect film's by the least movement, which also names any vacant site, and a distance from the defect is from the nearest of that site and its H. The O K edge is the absorption of X-rays by one O's 1s electron, in the dipole approximation, as the mean of three polarisations. The cell is made self-consistent, without spin, with a whole 1s electron or half of one taken from that O and from the cell, in the meta-GGA r²SCAN or LAK. With that density held, the empty levels are found at four special k-points. A line's energy is its level, plus the cost in total energy of the whole hole in the same functional, plus one constant for each method, which puts crystalline ZnO's highest peak at 537.6 eV, the median of seven published spectra, which span 1.1 eV. Lines are Gaussians, 1 eV wide at half height, and there are no vibrations or excitations of a second electron. Everything is for 528 to 548 eV. The edge is where the cross-section first reaches 0.25 Mb, the mean energy is weighted by it, and a peak is a maximum that stands out by 3% of the highest. An initial-state shift is the depth of r²SCAN's 1s level with no hole, less the mean in the perfect cell. For that, the levels of the half of the atoms that lie furthest from the defect are aligned with the perfect cell's. The O is the hydroxyl's, or at a vacancy the one within 4 Å whose level the vacancy changes most, up or down. It's compared with the O at the same site of the perfect film. A film's spectrum would be the mean over all its O. The initial-state shifts aren't corrected for the charged defect's periodic images or background. In, Ga and Zn count as bonded to O within 2.65, 2.35 and 2.5 Å, and to H within 2.45, 2.2 and 2.25, and H to O within 1.3. At three sites in r²SCAN with a whole hole, a 3×3×3 mesh in place of the four k-points changed the cross-section by 1% on average, and moved the edge and peaks by at most 0.1 eV, though a faint peak can come or go. No larger cell was tried, and no second code has repeated a spectrum. Six measured peaks of crystalline β-Ga₂O₃, In₂O₃ and Mg(OH)₂ were compared with our nearest ones. On the scale that we had fixed beforehand, from the highest peaks of ZnO and MgO, r²SCAN's with a whole hole were 1.0 eV off on average, or 30% of the peaks' spacing, which misses our bar of 15%. That matched different peaks of MgO, so after seeing the spectra we set the scale here on ZnO alone. On it the miss is 0.5 eV (15%) with a whole hole in either functional, which is no fresh test. Half a hole does as well on the oxides, but gives no separate first peak in the hydroxide. The heights weren't checked, and we found no measured spectrum of a film like these or of a defect."], "members": [{"member": "cell 1, site 110, O 73 (Ga2)", "r²SCAN, whole hole": 539.75, "r²SCAN, half a hole": 540.56, "LAK, whole hole": 539.76}, {"member": "cell 1, site 118, O 116 (GaZn2)", "note": "Its form leaves a lasting rearrangement of the film.", "r²SCAN, whole hole": 539.51, "r²SCAN, half a hole": 540.21, "LAK, whole hole": 539.52}, {"member": "cell 1, site 138, O 117 (Ga2)", "r²SCAN, whole hole": 539.33, "r²SCAN, half a hole": 540.19, "LAK, whole hole": 539.28}, {"member": "cell 1, site 151, O 106 (Zn3)", "r²SCAN, whole hole": 539.29, "r²SCAN, half a hole": 540.06, "LAK, whole hole": 539.2}, {"member": "cell 2, site 102, O 127 (GaZn2)", "r²SCAN, whole hole": 539.44, "r²SCAN, half a hole": 540.22, "LAK, whole hole": 539.46}, {"member": "cell 2, site 115, O 153 (GaZn)", "r²SCAN, whole hole": 539.7, "r²SCAN, half a hole": 540.46, "LAK, whole hole": 539.74}, {"member": "cell 2, site 98, O 98 (GaZn2)", "note": "Its form leaves a lasting rearrangement of the film.", "r²SCAN, whole hole": 539.14, "r²SCAN, half a hole": 539.89, "LAK, whole hole": 539.13}, {"member": "cell 3, site 128, O 124 (GaZn)", "r²SCAN, whole hole": 539.78, "r²SCAN, half a hole": 540.55, "LAK, whole hole": 539.78}, {"member": "cell 3, site 78, O 156 (Zn3)", "r²SCAN, whole hole": 539.08, "r²SCAN, half a hole": 539.84, "LAK, whole hole": 539.02}, {"member": "cell 3, site 80, O 158 (GaZn2)", "note": "Its form lies over another that a wider search found at its site.", "r²SCAN, whole hole": 539.93, "r²SCAN, half a hole": 540.72, "LAK, whole hole": 539.95}, {"member": "cell 3, site 89, O 121 (GaZn)", "r²SCAN, whole hole": 539.43, "r²SCAN, half a hole": 540.27, "LAK, whole hole": 539.46}, {"member": "cell 4, site 106, O 123 (GaZn2)", "note": "Its form leaves a lasting rearrangement of the film.", "r²SCAN, whole hole": 539.51, "r²SCAN, half a hole": 540.2, "LAK, whole hole": 539.48}, {"member": "cell 4, site 148, O 115 (Zn3)", "note": "Its form lies over another that a wider search found at its site.", "r²SCAN, whole hole": 539.2, "r²SCAN, half a hole": 539.96, "LAK, whole hole": 539.16}, {"member": "cell 4, site 148, from a later search, O 115 (Zn3)", "r²SCAN, whole hole": 539.16, "r²SCAN, half a hole": 539.88, "LAK, whole hole": 539.08}, {"member": "cell 4, site 72, O 149 (GaZn)", "note": "Its form leaves a lasting rearrangement of the film.", "r²SCAN, whole hole": 539.7, "r²SCAN, half a hole": 540.53, "LAK, whole hole": 539.68}, {"member": "cell 4, site 82, O 160 (GaZn)", "note": "Its form leaves a lasting rearrangement of the film.", "r²SCAN, whole hole": 539.54, "r²SCAN, half a hole": 540.39, "LAK, whole hole": 539.47}, {"member": "cell 5, site 101, O 121 (GaZn)", "note": "Its form leaves a lasting rearrangement of the film.", "r²SCAN, whole hole": 539.18, "r²SCAN, half a hole": 540.05, "LAK, whole hole": 539.08}, {"member": "cell 5, site 148, O 108 (GaZn2)", "note": "Its form leaves a lasting rearrangement of the film.", "r²SCAN, whole hole": 539.62, "r²SCAN, half a hole": 540.36, "LAK, whole hole": 539.59}, {"member": "cell 5, site 79, O 141 (GaZn2)", "r²SCAN, whole hole": 539.16, "r²SCAN, half a hole": 539.97, "LAK, whole hole": 539.13}, {"member": "cell 5, site 85, O 146 (GaZn2)", "r²SCAN, whole hole": 539.53, "r²SCAN, half a hole": 540.33, "LAK, whole hole": 539.54}, {"member": "cell 6, site 107, O 98 (GaZn)", "r²SCAN, whole hole": 539.44, "r²SCAN, half a hole": 540.25, "LAK, whole hole": 539.38}, {"member": "cell 6, site 135, O 116 (GaZn)", "r²SCAN, whole hole": 539.2, "r²SCAN, half a hole": 540.0, "LAK, whole hole": 539.14}, {"member": "cell 6, site 87, O 110 (Ga2)", "note": "Its form leaves a lasting rearrangement of the film.", "r²SCAN, whole hole": 540.07, "r²SCAN, half a hole": 540.89, "LAK, whole hole": 540.08}, {"member": "cell 6, site 89, O 148 (Ga2)", "note": "Its form leaves a lasting rearrangement of the film.", "r²SCAN, whole hole": 539.77, "r²SCAN, half a hole": 540.64, "LAK, whole hole": 539.74}, {"member": "cell 7, site 116, O 157 (GaZn)", "note": "Its form leaves a lasting rearrangement of the film.", "r²SCAN, whole hole": 539.5, "r²SCAN, half a hole": 540.33, "LAK, whole hole": 539.5}, {"member": "cell 7, site 150, O 88 (GaZn)", "r²SCAN, whole hole": 539.65, "r²SCAN, half a hole": 540.45, "LAK, whole hole": 539.65}, {"member": "cell 7, site 82, O 145 (GaZn)", "note": "Its form leaves a lasting rearrangement of the film.", "r²SCAN, whole hole": 539.65, "r²SCAN, half a hole": 540.53, "LAK, whole hole": 539.65}, {"member": "cell 7, site 87, O 115 (GaZn)", "r²SCAN, whole hole": 539.31, "r²SCAN, half a hole": 540.13, "LAK, whole hole": 539.22}, {"member": "cell 8, site 138, O 133 (Zn3)", "note": "Its form leaves a lasting rearrangement of the film.", "r²SCAN, whole hole": 539.39, "r²SCAN, half a hole": 540.2, "LAK, whole hole": 539.35}, {"member": "cell 8, site 152, O 99 (Ga2)", "r²SCAN, whole hole": 539.77, "r²SCAN, half a hole": 540.61, "LAK, whole hole": 539.75}, {"member": "cell 8, site 161, O 76 (Ga2)", "r²SCAN, whole hole": 539.58, "r²SCAN, half a hole": 540.31, "LAK, whole hole": 539.6}, {"member": "cell 8, site 98, O 98 (GaZn2)", "r²SCAN, whole hole": 540.03, "r²SCAN, half a hole": 540.78, "LAK, whole hole": 540.05}], "agreement": {"margin": 0.1, "all methods": {"on_each_member's_sign": {"agree": 32, "disagree": 0}, "on_each_pair's_order": {"agree": 366, "disagree": 0, "too_close_to_tell": 130}}, "r²SCAN, half a hole against r²SCAN, whole hole": {"on_each_member's_sign": {"agree": 32, "disagree": 0}, "on_each_pair's_order": {"agree": 377, "disagree": 0, "too_close_to_tell": 119}, "mean_difference": 0.794, "mean_absolute_difference_as_percent_of_the_mean_size": 0.1, "mean_absolute_difference_in_changes_between_members_as_percent_of_their_mean_size": 18.8}, "LAK, whole hole against r²SCAN, whole hole": {"on_each_member's_sign": {"agree": 32, "disagree": 0}, "on_each_pair's_order": {"agree": 385, "disagree": 0, "too_close_to_tell": 111}, "mean_difference": -0.0225, "mean_absolute_difference_as_percent_of_the_mean_size": 0.0, "mean_absolute_difference_in_changes_between_members_as_percent_of_their_mean_size": 14.6}}}, {"quantity": "the change from the perfect film in the edge of a hydroxyl's O at charge +1, in eV", "methods_and_checks": ["Plane-wave PAW DFT in VASP 6.6.1, with the potentials In_d, Ga_d_GW, Zn, O and H, at 450 eV, in a periodic amorphous cell of about 72 metal atoms, made self-consistent at the one k-point (¼, ¼, ¼). Each run begins with a rough one in PBEsol, which in a charged cell gives a BRMIX warning, as it starts from neutral atoms. Every run is a single point at a structure that r²SCAN relaxed in our DFT code, in a cell that a learned potential had quenched. A defect's structure is a minimum from a search about one site. It needn't be the lowest there, nor its charge the stable one. The cell has one defect for about 100 O, and a uniform background cancels any charge. Its O are matched to the perfect film's by the least movement, which also names any vacant site, and a distance from the defect is from the nearest of that site and its H. The O K edge is the absorption of X-rays by one O's 1s electron, in the dipole approximation, as the mean of three polarisations. The cell is made self-consistent, without spin, with a whole 1s electron or half of one taken from that O and from the cell, in the meta-GGA r²SCAN or LAK. With that density held, the empty levels are found at four special k-points. A line's energy is its level, plus the cost in total energy of the whole hole in the same functional, plus one constant for each method, which puts crystalline ZnO's highest peak at 537.6 eV, the median of seven published spectra, which span 1.1 eV. Lines are Gaussians, 1 eV wide at half height, and there are no vibrations or excitations of a second electron. Everything is for 528 to 548 eV. The edge is where the cross-section first reaches 0.25 Mb, the mean energy is weighted by it, and a peak is a maximum that stands out by 3% of the highest. An initial-state shift is the depth of r²SCAN's 1s level with no hole, less the mean in the perfect cell. For that, the levels of the half of the atoms that lie furthest from the defect are aligned with the perfect cell's. The O is the hydroxyl's, or at a vacancy the one within 4 Å whose level the vacancy changes most, up or down. It's compared with the O at the same site of the perfect film. A film's spectrum would be the mean over all its O. The initial-state shifts aren't corrected for the charged defect's periodic images or background. In, Ga and Zn count as bonded to O within 2.65, 2.35 and 2.5 Å, and to H within 2.45, 2.2 and 2.25, and H to O within 1.3. At three sites in r²SCAN with a whole hole, a 3×3×3 mesh in place of the four k-points changed the cross-section by 1% on average, and moved the edge and peaks by at most 0.1 eV, though a faint peak can come or go. No larger cell was tried, and no second code has repeated a spectrum. Six measured peaks of crystalline β-Ga₂O₃, In₂O₃ and Mg(OH)₂ were compared with our nearest ones. On the scale that we had fixed beforehand, from the highest peaks of ZnO and MgO, r²SCAN's with a whole hole were 1.0 eV off on average, or 30% of the peaks' spacing, which misses our bar of 15%. That matched different peaks of MgO, so after seeing the spectra we set the scale here on ZnO alone. On it the miss is 0.5 eV (15%) with a whole hole in either functional, which is no fresh test. Half a hole does as well on the oxides, but gives no separate first peak in the hydroxide. The heights weren't checked, and we found no measured spectrum of a film like these or of a defect."], "members": [{"member": "cell 1, site 110, O 73 (Ga2)", "r²SCAN, whole hole": 2.56, "r²SCAN, half a hole": 2.48, "LAK, whole hole": 2.57}, {"member": "cell 1, site 118, O 116 (GaZn2)", "note": "Its form leaves a lasting rearrangement of the film.", "r²SCAN, whole hole": 1.93, "r²SCAN, half a hole": 1.93, "LAK, whole hole": 2.07}, {"member": "cell 1, site 138, O 117 (Ga2)", "r²SCAN, whole hole": 1.74, "r²SCAN, half a hole": 1.96, "LAK, whole hole": 1.73}, {"member": "cell 1, site 151, O 106 (Zn3)", "r²SCAN, whole hole": 2.01, "r²SCAN, half a hole": 2.56, "LAK, whole hole": 1.92}, {"member": "cell 2, site 102, O 127 (GaZn2)", "r²SCAN, whole hole": 1.94, "r²SCAN, half a hole": 1.97, "LAK, whole hole": 2.07}, {"member": "cell 2, site 115, O 153 (GaZn)", "r²SCAN, whole hole": 1.72, "r²SCAN, half a hole": 1.88, "LAK, whole hole": 1.85}, {"member": "cell 2, site 98, O 98 (GaZn2)", "note": "Its form leaves a lasting rearrangement of the film.", "r²SCAN, whole hole": 1.36, "r²SCAN, half a hole": 1.5, "LAK, whole hole": 1.45}, {"member": "cell 3, site 128, O 124 (GaZn)", "r²SCAN, whole hole": 1.7, "r²SCAN, half a hole": 1.93, "LAK, whole hole": 1.73}, {"member": "cell 3, site 78, O 156 (Zn3)", "r²SCAN, whole hole": 2.11, "r²SCAN, half a hole": 2.22, "LAK, whole hole": 2.26}, {"member": "cell 3, site 80, O 158 (GaZn2)", "note": "Its form lies over another that a wider search found at its site.", "r²SCAN, whole hole": 1.73, "r²SCAN, half a hole": 1.93, "LAK, whole hole": 1.82}, {"member": "cell 3, site 89, O 121 (GaZn)", "r²SCAN, whole hole": 1.8, "r²SCAN, half a hole": 2.14, "LAK, whole hole": 1.97}, {"member": "cell 4, site 106, O 123 (GaZn2)", "note": "Its form leaves a lasting rearrangement of the film.", "r²SCAN, whole hole": 1.45, "r²SCAN, half a hole": 1.57, "LAK, whole hole": 1.58}, {"member": "cell 4, site 148, O 115 (Zn3)", "note": "Its form lies over another that a wider search found at its site.", "r²SCAN, whole hole": 1.86, "r²SCAN, half a hole": 2.08, "LAK, whole hole": 2.09}, {"member": "cell 4, site 148, from a later search, O 115 (Zn3)", "r²SCAN, whole hole": 1.6, "r²SCAN, half a hole": 2.31, "LAK, whole hole": 1.54}, {"member": "cell 4, site 72, O 149 (GaZn)", "note": "Its form leaves a lasting rearrangement of the film.", "r²SCAN, whole hole": 1.14, "r²SCAN, half a hole": 1.22, "LAK, whole hole": 1.21}, {"member": "cell 4, site 82, O 160 (GaZn)", "note": "Its form leaves a lasting rearrangement of the film.", "r²SCAN, whole hole": 2.01, "r²SCAN, half a hole": 2.35, "LAK, whole hole": 2.06}, {"member": "cell 5, site 101, O 121 (GaZn)", "note": "Its form leaves a lasting rearrangement of the film.", "r²SCAN, whole hole": 1.68, "r²SCAN, half a hole": 2.48, "LAK, whole hole": 1.52}, {"member": "cell 5, site 148, O 108 (GaZn2)", "note": "Its form leaves a lasting rearrangement of the film.", "r²SCAN, whole hole": 1.53, "r²SCAN, half a hole": 1.64, "LAK, whole hole": 1.63}, {"member": "cell 5, site 79, O 141 (GaZn2)", "r²SCAN, whole hole": 1.65, "r²SCAN, half a hole": 1.88, "LAK, whole hole": 1.74}, {"member": "cell 5, site 85, O 146 (GaZn2)", "r²SCAN, whole hole": 1.73, "r²SCAN, half a hole": 1.75, "LAK, whole hole": 1.85}, {"member": "cell 6, site 107, O 98 (GaZn)", "r²SCAN, whole hole": 2.02, "r²SCAN, half a hole": 2.26, "LAK, whole hole": 2.1}, {"member": "cell 6, site 135, O 116 (GaZn)", "r²SCAN, whole hole": 1.95, "r²SCAN, half a hole": 2.23, "LAK, whole hole": 1.81}, {"member": "cell 6, site 87, O 110 (Ga2)", "note": "Its form leaves a lasting rearrangement of the film.", "r²SCAN, whole hole": 1.09, "r²SCAN, half a hole": 1.08, "LAK, whole hole": 1.21}, {"member": "cell 6, site 89, O 148 (Ga2)", "note": "Its form leaves a lasting rearrangement of the film.", "r²SCAN, whole hole": 1.34, "r²SCAN, half a hole": 1.51, "LAK, whole hole": 1.41}, {"member": "cell 7, site 116, O 157 (GaZn)", "note": "Its form leaves a lasting rearrangement of the film.", "r²SCAN, whole hole": 1.12, "r²SCAN, half a hole": 1.37, "LAK, whole hole": 1.24}, {"member": "cell 7, site 150, O 88 (GaZn)", "r²SCAN, whole hole": 1.91, "r²SCAN, half a hole": 2.05, "LAK, whole hole": 2.07}, {"member": "cell 7, site 82, O 145 (GaZn)", "note": "Its form leaves a lasting rearrangement of the film.", "r²SCAN, whole hole": 1.7, "r²SCAN, half a hole": 1.86, "LAK, whole hole": 1.88}, {"member": "cell 7, site 87, O 115 (GaZn)", "r²SCAN, whole hole": 0.69, "r²SCAN, half a hole": 1.27, "LAK, whole hole": 0.49}, {"member": "cell 8, site 138, O 133 (Zn3)", "note": "Its form leaves a lasting rearrangement of the film.", "r²SCAN, whole hole": 1.69, "r²SCAN, half a hole": 1.87, "LAK, whole hole": 1.74}, {"member": "cell 8, site 152, O 99 (Ga2)", "r²SCAN, whole hole": 2.58, "r²SCAN, half a hole": 2.59, "LAK, whole hole": 2.7}, {"member": "cell 8, site 161, O 76 (Ga2)", "r²SCAN, whole hole": 1.48, "r²SCAN, half a hole": 1.55, "LAK, whole hole": 1.59}, {"member": "cell 8, site 98, O 98 (GaZn2)", "r²SCAN, whole hole": 1.66, "r²SCAN, half a hole": 1.86, "LAK, whole hole": 1.82}], "agreement": {"margin": 0.1, "all methods": {"on_each_member's_sign": {"agree": 32, "disagree": 0}, "on_each_pair's_order": {"agree": 319, "disagree": 53, "too_close_to_tell": 124}}, "r²SCAN, half a hole against r²SCAN, whole hole": {"on_each_member's_sign": {"agree": 32, "disagree": 0}, "on_each_pair's_order": {"agree": 348, "disagree": 21, "too_close_to_tell": 127}, "mean_difference": 0.213, "mean_absolute_difference_as_percent_of_the_mean_size": 12.8, "mean_absolute_difference_in_changes_between_members_as_percent_of_their_mean_size": 49.6}, "LAK, whole hole against r²SCAN, whole hole": {"on_each_member's_sign": {"agree": 32, "disagree": 0}, "on_each_pair's_order": {"agree": 368, "disagree": 3, "too_close_to_tell": 125}, "mean_difference": 0.07, "mean_absolute_difference_as_percent_of_the_mean_size": 6.5, "mean_absolute_difference_in_changes_between_members_as_percent_of_their_mean_size": 25.7}}}, {"quantity": "the change from the perfect film in the mean energy of a hydroxyl's O at charge +1, in eV", "methods_and_checks": ["Plane-wave PAW DFT in VASP 6.6.1, with the potentials In_d, Ga_d_GW, Zn, O and H, at 450 eV, in a periodic amorphous cell of about 72 metal atoms, made self-consistent at the one k-point (¼, ¼, ¼). Each run begins with a rough one in PBEsol, which in a charged cell gives a BRMIX warning, as it starts from neutral atoms. Every run is a single point at a structure that r²SCAN relaxed in our DFT code, in a cell that a learned potential had quenched. A defect's structure is a minimum from a search about one site. It needn't be the lowest there, nor its charge the stable one. The cell has one defect for about 100 O, and a uniform background cancels any charge. Its O are matched to the perfect film's by the least movement, which also names any vacant site, and a distance from the defect is from the nearest of that site and its H. The O K edge is the absorption of X-rays by one O's 1s electron, in the dipole approximation, as the mean of three polarisations. The cell is made self-consistent, without spin, with a whole 1s electron or half of one taken from that O and from the cell, in the meta-GGA r²SCAN or LAK. With that density held, the empty levels are found at four special k-points. A line's energy is its level, plus the cost in total energy of the whole hole in the same functional, plus one constant for each method, which puts crystalline ZnO's highest peak at 537.6 eV, the median of seven published spectra, which span 1.1 eV. Lines are Gaussians, 1 eV wide at half height, and there are no vibrations or excitations of a second electron. Everything is for 528 to 548 eV. The edge is where the cross-section first reaches 0.25 Mb, the mean energy is weighted by it, and a peak is a maximum that stands out by 3% of the highest. An initial-state shift is the depth of r²SCAN's 1s level with no hole, less the mean in the perfect cell. For that, the levels of the half of the atoms that lie furthest from the defect are aligned with the perfect cell's. The O is the hydroxyl's, or at a vacancy the one within 4 Å whose level the vacancy changes most, up or down. It's compared with the O at the same site of the perfect film. A film's spectrum would be the mean over all its O. The initial-state shifts aren't corrected for the charged defect's periodic images or background. In, Ga and Zn count as bonded to O within 2.65, 2.35 and 2.5 Å, and to H within 2.45, 2.2 and 2.25, and H to O within 1.3. At three sites in r²SCAN with a whole hole, a 3×3×3 mesh in place of the four k-points changed the cross-section by 1% on average, and moved the edge and peaks by at most 0.1 eV, though a faint peak can come or go. No larger cell was tried, and no second code has repeated a spectrum. Six measured peaks of crystalline β-Ga₂O₃, In₂O₃ and Mg(OH)₂ were compared with our nearest ones. On the scale that we had fixed beforehand, from the highest peaks of ZnO and MgO, r²SCAN's with a whole hole were 1.0 eV off on average, or 30% of the peaks' spacing, which misses our bar of 15%. That matched different peaks of MgO, so after seeing the spectra we set the scale here on ZnO alone. On it the miss is 0.5 eV (15%) with a whole hole in either functional, which is no fresh test. Half a hole does as well on the oxides, but gives no separate first peak in the hydroxide. The heights weren't checked, and we found no measured spectrum of a film like these or of a defect."], "members": [{"member": "cell 1, site 110, O 73 (Ga2)", "r²SCAN, whole hole": 1.43, "r²SCAN, half a hole": 1.87, "LAK, whole hole": 1.48}, {"member": "cell 1, site 118, O 116 (GaZn2)", "note": "Its form leaves a lasting rearrangement of the film.", "r²SCAN, whole hole": 1.09, "r²SCAN, half a hole": 1.55, "LAK, whole hole": 1.13}, {"member": "cell 1, site 138, O 117 (Ga2)", "r²SCAN, whole hole": 0.68, "r²SCAN, half a hole": 1.13, "LAK, whole hole": 0.67}, {"member": "cell 1, site 151, O 106 (Zn3)", "r²SCAN, whole hole": 0.71, "r²SCAN, half a hole": 1.19, "LAK, whole hole": 0.73}, {"member": "cell 2, site 102, O 127 (GaZn2)", "r²SCAN, whole hole": 0.84, "r²SCAN, half a hole": 1.24, "LAK, whole hole": 0.9}, {"member": "cell 2, site 115, O 153 (GaZn)", "r²SCAN, whole hole": 0.95, "r²SCAN, half a hole": 1.33, "LAK, whole hole": 1.02}, {"member": "cell 2, site 98, O 98 (GaZn2)", "note": "Its form leaves a lasting rearrangement of the film.", "r²SCAN, whole hole": 0.61, "r²SCAN, half a hole": 0.98, "LAK, whole hole": 0.6}, {"member": "cell 3, site 128, O 124 (GaZn)", "r²SCAN, whole hole": 0.63, "r²SCAN, half a hole": 0.97, "LAK, whole hole": 0.65}, {"member": "cell 3, site 78, O 156 (Zn3)", "r²SCAN, whole hole": 0.55, "r²SCAN, half a hole": 1.07, "LAK, whole hole": 0.64}, {"member": "cell 3, site 80, O 158 (GaZn2)", "note": "Its form lies over another that a wider search found at its site.", "r²SCAN, whole hole": 1.0, "r²SCAN, half a hole": 1.41, "LAK, whole hole": 1.03}, {"member": "cell 3, site 89, O 121 (GaZn)", "r²SCAN, whole hole": 0.81, "r²SCAN, half a hole": 1.3, "LAK, whole hole": 0.88}, {"member": "cell 4, site 106, O 123 (GaZn2)", "note": "Its form leaves a lasting rearrangement of the film.", "r²SCAN, whole hole": 0.73, "r²SCAN, half a hole": 1.12, "LAK, whole hole": 0.75}, {"member": "cell 4, site 148, O 115 (Zn3)", "note": "Its form lies over another that a wider search found at its site.", "r²SCAN, whole hole": 0.93, "r²SCAN, half a hole": 1.45, "LAK, whole hole": 0.98}, {"member": "cell 4, site 148, from a later search, O 115 (Zn3)", "r²SCAN, whole hole": 0.89, "r²SCAN, half a hole": 1.37, "LAK, whole hole": 0.9}, {"member": "cell 4, site 72, O 149 (GaZn)", "note": "Its form leaves a lasting rearrangement of the film.", "r²SCAN, whole hole": 0.94, "r²SCAN, half a hole": 1.23, "LAK, whole hole": 0.97}, {"member": "cell 4, site 82, O 160 (GaZn)", "note": "Its form leaves a lasting rearrangement of the film.", "r²SCAN, whole hole": 0.9, "r²SCAN, half a hole": 1.35, "LAK, whole hole": 0.93}, {"member": "cell 5, site 101, O 121 (GaZn)", "note": "Its form leaves a lasting rearrangement of the film.", "r²SCAN, whole hole": 0.9, "r²SCAN, half a hole": 1.4, "LAK, whole hole": 0.89}, {"member": "cell 5, site 148, O 108 (GaZn2)", "note": "Its form leaves a lasting rearrangement of the film.", "r²SCAN, whole hole": 0.63, "r²SCAN, half a hole": 1.04, "LAK, whole hole": 0.67}, {"member": "cell 5, site 79, O 141 (GaZn2)", "r²SCAN, whole hole": 0.51, "r²SCAN, half a hole": 0.91, "LAK, whole hole": 0.52}, {"member": "cell 5, site 85, O 146 (GaZn2)", "r²SCAN, whole hole": 1.01, "r²SCAN, half a hole": 1.44, "LAK, whole hole": 1.08}, {"member": "cell 6, site 107, O 98 (GaZn)", "r²SCAN, whole hole": 0.71, "r²SCAN, half a hole": 1.13, "LAK, whole hole": 0.73}, {"member": "cell 6, site 135, O 116 (GaZn)", "r²SCAN, whole hole": 0.62, "r²SCAN, half a hole": 1.07, "LAK, whole hole": 0.6}, {"member": "cell 6, site 87, O 110 (Ga2)", "note": "Its form leaves a lasting rearrangement of the film.", "r²SCAN, whole hole": 0.94, "r²SCAN, half a hole": 1.22, "LAK, whole hole": 0.99}, {"member": "cell 6, site 89, O 148 (Ga2)", "note": "Its form leaves a lasting rearrangement of the film.", "r²SCAN, whole hole": 0.94, "r²SCAN, half a hole": 1.23, "LAK, whole hole": 0.95}, {"member": "cell 7, site 116, O 157 (GaZn)", "note": "Its form leaves a lasting rearrangement of the film.", "r²SCAN, whole hole": 0.84, "r²SCAN, half a hole": 1.19, "LAK, whole hole": 0.86}, {"member": "cell 7, site 150, O 88 (GaZn)", "r²SCAN, whole hole": 1.23, "r²SCAN, half a hole": 1.65, "LAK, whole hole": 1.3}, {"member": "cell 7, site 82, O 145 (GaZn)", "note": "Its form leaves a lasting rearrangement of the film.", "r²SCAN, whole hole": 0.94, "r²SCAN, half a hole": 1.48, "LAK, whole hole": 0.98}, {"member": "cell 7, site 87, O 115 (GaZn)", "r²SCAN, whole hole": 0.73, "r²SCAN, half a hole": 1.13, "LAK, whole hole": 0.66}, {"member": "cell 8, site 138, O 133 (Zn3)", "note": "Its form leaves a lasting rearrangement of the film.", "r²SCAN, whole hole": 1.19, "r²SCAN, half a hole": 1.72, "LAK, whole hole": 1.2}, {"member": "cell 8, site 152, O 99 (Ga2)", "r²SCAN, whole hole": 1.14, "r²SCAN, half a hole": 1.6, "LAK, whole hole": 1.22}, {"member": "cell 8, site 161, O 76 (Ga2)", "r²SCAN, whole hole": 1.04, "r²SCAN, half a hole": 1.4, "LAK, whole hole": 1.1}, {"member": "cell 8, site 98, O 98 (GaZn2)", "r²SCAN, whole hole": 1.14, "r²SCAN, half a hole": 1.49, "LAK, whole hole": 1.22}], "agreement": {"margin": 0.1, "all methods": {"on_each_member's_sign": {"agree": 32, "disagree": 0}, "on_each_pair's_order": {"agree": 306, "disagree": 0, "too_close_to_tell": 190}}, "r²SCAN, half a hole against r²SCAN, whole hole": {"on_each_member's_sign": {"agree": 32, "disagree": 0}, "on_each_pair's_order": {"agree": 312, "disagree": 0, "too_close_to_tell": 184}, "mean_difference": 0.421, "mean_absolute_difference_as_percent_of_the_mean_size": 47.7, "mean_absolute_difference_in_changes_between_members_as_percent_of_their_mean_size": 32.7}, "LAK, whole hole against r²SCAN, whole hole": {"on_each_member's_sign": {"agree": 32, "disagree": 0}, "on_each_pair's_order": {"agree": 348, "disagree": 0, "too_close_to_tell": 148}, "mean_difference": 0.0322, "mean_absolute_difference_as_percent_of_the_mean_size": 4.5, "mean_absolute_difference_in_changes_between_members_as_percent_of_their_mean_size": 15.9}}}]}